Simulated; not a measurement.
{"formula": "GeSe2", "space_group": "I-42d", "property": "a dopant's or impurity's charge states, levels and formation energy", "of": {"defect": "Pt on Ge's site"}, "series": ["Guests on Ge's site in GeSe2 (I-42d)", "Pt on Ge's site in different crystals"], "results": {"r²SCAN+rVV10": {"method": {"name": "r²SCAN+rVV10 supercell at one k-point, searched from several starting structures in PBEsol, corrected for its size, and set against HSE06's band edges, with the energies of the states that are stable or nearly so from a larger supercell of 96 atoms", "program": "VASP 6.6.1 for the supercells and the alignment of the band edges, and our DFT code for the host's permittivities, gap in HSE06 and competing phases, with our own scripts for the search, the relaxations and the size correction", "known_error": "As it's run here, against 33 measured levels of 4d and 5d metals on a site (21 in Si or Ge), this method was 0.18 eV off on average, or 14% of the gap (35% at worst), and mostly too high, where guessing mid-gap is 26% off. Any that it didn't find in the gap (5) count as at its edge. That passed our mark. The tests of the method as it's run here weren't blind: the calculation, and our rules for which values count, were refined after results on those cases had been seen, though nothing was fitted to them. Formation energies were checked only for 8 interstitial 3d metals in Si, and were 0.43 eV (16%) from measured ones on average, and mostly too low.", "formation_energies": "They are VASP's, all raised by 0.03 eV, which is our DFT code's difference from it on single points at a charge of −1, each with its own elements. That is because VASP's PAW files here are lighter."}, "values": {"host_band_gap_in_HSE06_eV": 2.38, "stable_charges": [1, 0, -1, -2, -3, -4], "further_charges_may_be_stable": true, "transition_levels": [{"charges": "+1/0", "above_valence_band_eV": 0.37, "below_conduction_band_eV": 2.01}, {"charges": "0/-1", "above_valence_band_eV": 1.05, "below_conduction_band_eV": 1.32}, {"charges": "-1/-2", "above_valence_band_eV": 1.74, "below_conduction_band_eV": 0.64}, {"charges": "-2/-3", "above_valence_band_eV": 2.07, "below_conduction_band_eV": 0.3}, {"charges": "-3/-4", "above_valence_band_eV": 2.34, "below_conduction_band_eV": 0.04}], "formation_energy_with_fermi_level_at_valence_band_top_eV": {"+2": 1.98, "+1": 1.93, "0": 2.29, "-1": 3.35, "-2": 5.08, "-3": 7.16, "-4": 9.49}, "formation_energy_with_fermi_level_in_mid_gap_eV": 2.16, "growth_for_these_energies": {"favours_the_defect": "most", "chemical_potentials_from_elements_at_0_K_eV": {"Pt": -1.09, "Ge": -0.67}, "in_equilibrium_with": ["solid PtSe₂ from the Materials Project"]}, "unpaired_electrons": {"+1": 1, "0": null, "-1": 1, "-2": 0, "-3": 1, "-4": 0}, "capture_of_a_carrier": {"charge_before": 0, "captures": "electron", "zero_phonon_line_eV": 1.32, "relaxation_energy_eV": 0.2, "mean_phonon_energy_meV": 23, "huang_rhys_factor": 8.7, "classical_barrier_to_nonradiative_capture_eV": 1.6, "emission_peak_if_radiative_eV": 1.12, "emission_width_at_300_K_eV": 0.25}}, "bader_charges": {"method": "Bader's partition of r²SCAN+rVV10's density in our DFT code, on VASP's structures and spins, in units of e. They are usually much smaller than formal charges.", "by_the_cell's_charge": {"+1": {"guest": 0.09, "atom_that_it_replaces": 1.01, "nearest_neighbours": [{"element": "Se", "count": 4, "mean_charge": -0.19, "in_the_perfect_crystal": -0.5}]}, "0": {"guest": 0.08, "atom_that_it_replaces": 1.01, "nearest_neighbours": [{"element": "Se", "count": 4, "mean_charge": -0.25, "in_the_perfect_crystal": -0.5}]}, "−1": {"guest": 0.05, "atom_that_it_replaces": 1.01, "nearest_neighbours": [{"element": "Se", "count": 4, "mean_charge": -0.33, "in_the_perfect_crystal": -0.5}]}, "−2": {"guest": -0.03, "atom_that_it_replaces": 1.01, "nearest_neighbours": [{"element": "Se", "count": 4, "mean_charge": -0.4, "in_the_perfect_crystal": -0.5}]}, "−3": {"guest": 0.08, "atom_that_it_replaces": 1.01, "nearest_neighbours": [{"element": "Se", "count": 5, "mean_charge": -0.44, "in_the_perfect_crystal": -0.5}]}, "−4": {"guest": 0.11, "atom_that_it_replaces": 1.01, "nearest_neighbours": [{"element": "Se", "count": 6, "mean_charge": -0.46, "in_the_perfect_crystal": -0.5}]}}}, "second_code": {"method": "Our DFT code repeated the stable states in r²SCAN+rVV10 as single points on VASP's structures and spins, with its own PAW files and its own energies of the elements. It then searched each for a lower electronic state, with the spin free and the atoms held. The structures, the band edges, any change in a larger supercell and any hydrogen-like estimate are taken from the first calculation, so those aren't checked.", "levels_above_valence_band": {"(+1/0)": {"VASP_eV": 0.37, "dft_eV": 0.36, "difference_as_percent_of_the_gap": -0.4}, "(0/−1)": {"VASP_eV": 1.05, "dft_eV": 1.04, "difference_as_percent_of_the_gap": -0.3}, "(−1/−2)": {"VASP_eV": 1.74, "dft_eV": 1.73, "difference_as_percent_of_the_gap": -0.3}, "(−2/−3)": {"VASP_eV": 2.07, "dft_eV": 2.04, "difference_as_percent_of_the_gap": -1.3}, "(−3/−4)": {"VASP_eV": 2.34, "dft_eV": 2.3, "difference_as_percent_of_the_gap": -1.6}}, "formation_energy_from_the_elements_in_mid_gap": {"VASP_eV": 1.7, "dft_eV": 1.73, "difference_as_percent": 2.0}, "search_by_charge": {"+1": "It found no state more than 0.05 eV lower.", "0": "It found no state more than 0.05 eV lower.", "−1": "It found no state more than 0.05 eV lower.", "−2": "It found no state more than 0.05 eV lower.", "−3": "It found no state more than 0.05 eV lower.", "−4": "It found no state more than 0.05 eV lower."}}, "g0w0": {"method": "Our DFT code ran G₀W₀ from r²SCAN, without spin–orbit coupling, on the host's own cell, with a k-mesh of 4×4×4, and on the defect's closed shells, with the supercell's 48 sites and one k-point. A closed shell's quasiparticle gives the level with the atoms held, and our own code corrects that for the cell's size, taking its charge as a point. VASP's energy of the relaxation that follows is added where an electron leaves, and subtracted where one arrives. A level that takes several electrons at once is the mean of its steps. These levels weren't converged in the cell's size or checked against measurements, and a d or f level can depend strongly on the functional from which G₀W₀ starts.", "host's_gap_eV": 2.69, "levels": {"(+1/0)": {"r²SCAN+rVV10's_level_as_percent_of_HSE06's_gap": 15, "G₀W₀'s_level_above_its_valence_band_eV": 0.46, "as_percent_of_its_gap": 17, "steps": [{"from_charge": 0, "to_charge": 1, "G₀W₀'s_level_with_the_atoms_held_eV": 0.34, "r²SCAN+rVV10's_relaxation_energy_eV": 0.15, "change_in_a_larger_supercell_eV": -0.03}]}, "(0/−1)": {"r²SCAN+rVV10's_level_as_percent_of_HSE06's_gap": 44, "G₀W₀'s_level_above_its_valence_band_eV": 1.13, "as_percent_of_its_gap": 42, "steps": [{"from_charge": 0, "to_charge": -1, "G₀W₀'s_level_with_the_atoms_held_eV": 1.33, "r²SCAN+rVV10's_relaxation_energy_eV": 0.2}]}, "(−1/−2)": {"r²SCAN+rVV10's_level_as_percent_of_HSE06's_gap": 73, "G₀W₀'s_level_above_its_valence_band_eV": 1.94, "as_percent_of_its_gap": 72, "steps": [{"from_charge": -2, "to_charge": -1, "G₀W₀'s_level_with_the_atoms_held_eV": 1.68, "r²SCAN+rVV10's_relaxation_energy_eV": 0.3, "change_in_a_larger_supercell_eV": -0.05}]}, "(−2/−3)": {"r²SCAN+rVV10's_level_as_percent_of_HSE06's_gap": 87, "G₀W₀'s_level_above_its_valence_band_eV": 2.5, "as_percent_of_its_gap": 93, "steps": [{"from_charge": -2, "to_charge": -3, "G₀W₀'s_level_with_the_atoms_held_eV": 3.36, "r²SCAN+rVV10's_relaxation_energy_eV": 0.94, "change_in_a_larger_supercell_eV": 0.07}]}, "(−3/−4)": {"r²SCAN+rVV10's_level_as_percent_of_HSE06's_gap": 98, "G₀W₀'s_level_above_its_valence_band_eV": 2.63, "as_percent_of_its_gap": 97, "steps": [{"from_charge": -4, "to_charge": -3, "G₀W₀'s_level_with_the_atoms_held_eV": 1.98, "r²SCAN+rVV10's_relaxation_energy_eV": 0.49, "further_fall_to_the_orientation_as_found_eV": 0.12, "note": "That relaxation is to the final state as relaxed again from its copy nearest the initial structure. The further fall is probably an artefact of this supercell and its k-point. It enters the level as a relaxation does, since the larger supercell's change counts from the orientation as found.", "change_in_a_larger_supercell_eV": 0.04}]}}}}, "HSE06": {"method": {"name": "HSE06 supercell at one k-point, with the atoms relaxed from where r²SCAN+rVV10 left them after a search in PBEsol, and also from where the other hybrid did, and corrected for its size, with r²SCAN+rVV10's changes of energy in a larger supercell of 96 atoms", "program": "Our DFT code, after the semilocal runs in VASP 6.6.1, with our own scripts for the search, the relaxations and the size correction", "known_error": "As it's run here, against 33 measured levels of 4d and 5d metals on a site (21 in Si or Ge), this method was 0.12 eV off on average, or 10% of the gap (32% at worst), and mostly too high, where guessing mid-gap is 26% off. Any that it didn't find in the gap (6) count as at its edge. That passed our mark. The tests of the method as it's run here weren't blind: the calculation, and our rules for which values count, were refined after results on those cases had been seen, though nothing was fitted to them."}, "values": {"host_band_gap_eV": 2.45, "stable_charges": [1, 0, -1, -2, -3, -4], "further_charges_may_be_stable": true, "transition_levels": [{"charges": "+1/0", "above_valence_band_eV": 0.17, "below_conduction_band_eV": 2.27}, {"charges": "0/-1", "above_valence_band_eV": 0.99, "below_conduction_band_eV": 1.45}, {"charges": "-1/-2", "above_valence_band_eV": 1.72, "below_conduction_band_eV": 0.72}, {"charges": "-2/-3", "above_valence_band_eV": 2.21, "below_conduction_band_eV": 0.24}, {"charges": "-3/-4", "above_valence_band_eV": 2.4, "below_conduction_band_eV": 0.05}], "capture_of_a_carrier": {"charge_before": 0, "captures": "electron", "zero_phonon_line_eV": 1.45, "relaxation_energy_eV": 0.26, "mean_phonon_energy_meV": 23, "huang_rhys_factor": 11.4, "classical_barrier_to_nonradiative_capture_eV": 1.36, "emission_peak_if_radiative_eV": 1.19, "emission_width_at_300_K_eV": 0.28}}}, "DD-RSH-CAM": {"method": {"name": "DD-RSH-CAM supercell at one k-point, with the atoms relaxed from where r²SCAN+rVV10 left them after a search in PBEsol, and also from where the other hybrid did, and corrected for its size, with r²SCAN+rVV10's changes of energy in a larger supercell of 96 atoms", "program": "Our DFT code, after the semilocal runs in VASP 6.6.1, with our own scripts for the search, the relaxations and the size correction", "known_error": "As it's run here, against 31 measured levels of 4d and 5d metals on a site (21 in Si or Ge), this method was 0.17 eV off on average, or 13% of the gap (32% at worst), and mostly too high, where guessing mid-gap is 25% off. Any that it didn't find in the gap (6) count as at its edge. That passed our mark. It gave no value for 2 more. The tests of the method as it's run here weren't blind: the calculation, and our rules for which values count, were refined after results on those cases had been seen, though nothing was fitted to them."}, "values": {"host_band_gap_eV": 2.85, "stable_charges": [1, 0, -1, -2, -3, -4], "further_charges_may_be_stable": true, "transition_levels": [{"charges": "+1/0", "above_valence_band_eV": 0.31, "below_conduction_band_eV": 2.54}, {"charges": "0/-1", "above_valence_band_eV": 1.13, "below_conduction_band_eV": 1.72}, {"charges": "-1/-2", "above_valence_band_eV": 1.92, "below_conduction_band_eV": 0.93}, {"charges": "-2/-3", "above_valence_band_eV": 2.51, "below_conduction_band_eV": 0.34}, {"charges": "-3/-4", "above_valence_band_eV": 2.78, "below_conduction_band_eV": 0.08}], "capture_of_a_carrier": {"charge_before": 0, "captures": "electron", "zero_phonon_line_eV": 1.72, "relaxation_energy_eV": 0.28, "mean_phonon_energy_meV": 24, "huang_rhys_factor": 11.8, "classical_barrier_to_nonradiative_capture_eV": 1.85, "emission_peak_if_radiative_eV": 1.44, "emission_width_at_300_K_eV": 0.29}}}}, "agreement": "The functionals r²SCAN+rVV10, HSE06 and DD-RSH-CAM agree that this defect can turn positive (a donor level) or negative (an acceptor level), and that it is stable at a charge of +1, 0, −1, −2, −3 and −4. A level counts here however deep it is, and needn't dope the crystal. Further charges may be stable in each. Of the levels that can be compared, (+1/0) differs most: r²SCAN+rVV10, HSE06 and DD-RSH-CAM put it 16%, 7% and 11% of the way up their gaps, and differ by 9% of the gap. These results aren't independent: the hybrids start from r²SCAN+rVV10's structures and spins, or from each other's, and try no other charge, and r²SCAN+rVV10 takes HSE06's band edges.", "formation_energy_from_the_elements_in_mid_gap": {"about": "The guest comes from its element at 0 K, and any atom that it replaces returns to its own, so no compound limits their chemical potentials. The Fermi level is in the middle of HSE06's gap, and each method has its own lowest charge there. The elements have r²SCAN's structures and magnetic orders in each method, but for weak moments and moves worth under 0.05 eV, and any change that r²SCAN found in a larger supercell is added in each. Unless it's noted otherwise, the r²SCAN and rev-vdW-DF2 values are VASP's, shifted by our DFT code's difference from it on single points in r²SCAN. The HSE06 value comes from the same code and supercells as its levels, with no dispersion forces. The rev-vdW-DF2 value comes from single points in VASP on r²SCAN's structures and spins, at each charge within 0.5 eV of the lowest in r²SCAN. HSE06's and rev-vdW-DF2's formation energies haven't been checked against measurements. The charge in mid-gap is −1 in r²SCAN+rVV10, −1 in HSE06, 0 in rev-vdW-DF2. HSE06's value rests on elemental Pt, and a hybrid is poorly suited to a metal with partly filled d bands.", "r²SCAN+rVV10": {"program": "VASP, shifted towards our DFT code", "charge": -1, "energy_eV": 1.73}, "HSE06": {"program": "our DFT code", "charge": -1, "energy_eV": 1.59, "by_charge_with_fermi_level_at_valence_band_top_eV": {"+1": 1.65, "0": 1.82, "−1": 2.81, "−2": 4.54, "−3": 6.75, "−4": 9.15}}, "rev-vdW-DF2": {"program": "VASP, shifted towards our DFT code", "charge": 0, "energy_eV": 1.59}, "agreement": {"on_the_sign": "they agree", "spread_eV": 0.14, "spread_as_percent_of_the_mean_size": 9}}, "explaining_quantities": {"about": "These are for the first supercell, and the charges that came out stable, except those whose energy is only an estimate. Each functional relaxes from the last one's structure, and stops once it's predicted to gain under 8 meV more (16 in r²SCAN, after its first step), so distances may be a few hundredths of an Å off its own minimum, or still the last one's. One k-point can split bonds that should be equal, by as much as 6% for a soft centre in a narrow gap, and so a splitting of that size doesn't show a real distortion. A guest's move off its site may be false too. Orbitals are Kohn–Sham ones at the supercell's one k-point, which misses the band edges, and count from that functional's own valence-band top with no correction for the cell's charge, so they aren't transition levels. The nearest atoms needn't all be bonded.", "host_band_edges_on_r²SCAN+rVV10's_structure_with_the_mean_potentials_aligned": {"r²SCAN+rVV10": {"valence_band_top_eV": 0.0, "conduction_band_bottom_eV": 1.8}, "HSE06": {"valence_band_top_eV": -0.28, "conduction_band_bottom_eV": 2.09}}, "host_static_permittivity_in_r²SCAN_principal_values": [9.4, 9.4, 10.5], "r²SCAN+rVV10": {"moments_and_shares": "within VASP's atomic spheres", "nearest_atoms_of_the_replaced_atom_Å": {"Se": [2.37, 2.37, 2.37, 2.37]}, "by_charge": {"+1": {"nearest_atoms_Å": {"Se": [2.38, 2.38, 2.4, 2.4]}, "guest_off_its_site_Å": 0.21, "largest_move_of_a_host_atom_Å": 0.32, "the_cell's_moment_μB": 1, "moment_on_the_guest_μB": 0.19, "highest_filled_orbital": {"eV": 0.01, "percent_on_the_guest": 17}, "lowest_empty_orbital": {"eV": 0.33, "percent_on_the_guest": 28}}, "0": {"is_settled": false, "nearest_atoms_Å": {"Se": [2.39, 2.4, 2.42, 2.43]}, "guest_off_its_site_Å": 0.34, "largest_move_of_a_host_atom_Å": 0.4, "the_cell's_moment_μB": 0, "highest_filled_orbital": {"eV": 0.23, "percent_on_the_guest": 24}, "lowest_empty_orbital": {"eV": 0.67, "percent_on_the_guest": 37}}, "-1": {"nearest_atoms_Å": {"Se": [2.43, 2.43, 2.43, 2.44]}, "guest_off_its_site_Å": 0.25, "largest_move_of_a_host_atom_Å": 0.42, "the_cell's_moment_μB": 1, "moment_on_the_guest_μB": 0.35, "highest_filled_orbital": {"eV": 0.59, "percent_on_the_guest": 33}, "lowest_empty_orbital": {"eV": 1.15, "percent_on_the_guest": 44}}, "-2": {"nearest_atoms_Å": {"Se": [2.45, 2.45, 2.46, 2.47]}, "guest_off_its_site_Å": 0.05, "largest_move_of_a_host_atom_Å": 0.51, "the_cell's_moment_μB": 0, "highest_filled_orbital": {"eV": 0.94, "percent_on_the_guest": 43}, "lowest_empty_orbital": {"eV": 1.95, "percent_on_the_guest": 33}}, "-3": {"nearest_atoms_Å": {"Se": [2.46, 2.49, 2.49, 2.49, 2.63]}, "guest_off_its_site_Å": 0.61, "largest_move_of_a_host_atom_Å": 1.22, "the_cell's_moment_μB": 1, "moment_on_the_guest_μB": 0.36, "highest_filled_orbital": {"eV": 0.77, "percent_on_the_guest": 33}, "lowest_empty_orbital": {"eV": 1.49, "percent_on_the_guest": 44}}, "-4": {"nearest_atoms_Å": {"Se": [2.47, 2.49, 2.55, 2.57, 2.6, 2.61]}, "guest_off_its_site_Å": 0.81, "largest_move_of_a_host_atom_Å": 0.95, "the_cell's_moment_μB": 0, "highest_filled_orbital": {"eV": 0.57, "percent_on_the_guest": 9}, "lowest_empty_orbital": {"eV": 2.04, "percent_on_the_guest": 10}}}}, "HSE06": {"moments_and_shares": "Hirshfeld's and Voronoi's, in our DFT code", "nearest_atoms_of_the_replaced_atom_Å": {"Se": [2.36, 2.36, 2.36, 2.36]}, "by_charge": {"+1": {"nearest_atoms_Å": {"Se": [2.36, 2.37, 2.38, 2.38]}, "guest_off_its_site_Å": 0.22, "largest_move_of_a_host_atom_Å": 0.32, "the_cell's_moment_μB": 1, "moment_on_the_guest_μB": 0.2, "highest_filled_orbital": {"eV": -0.08, "percent_on_the_guest": 8}, "lowest_empty_orbital": {"eV": 0.66, "percent_on_the_guest": 20}}, "0": {"nearest_atoms_Å": {"Se": [2.37, 2.38, 2.39, 2.4]}, "guest_off_its_site_Å": 0.39, "largest_move_of_a_host_atom_Å": 0.39, "the_cell's_moment_μB": 0, "highest_filled_orbital": {"eV": 0.14, "percent_on_the_guest": 13}, "lowest_empty_orbital": {"eV": 1.18, "percent_on_the_guest": 29}}, "-1": {"nearest_atoms_Å": {"Se": [2.42, 2.42, 2.42, 2.43]}, "guest_off_its_site_Å": 0.27, "largest_move_of_a_host_atom_Å": 0.46, "the_cell's_moment_μB": 1, "moment_on_the_guest_μB": 0.39, "highest_filled_orbital": {"eV": 0.56, "percent_on_the_guest": 21}, "lowest_empty_orbital": {"eV": 1.71, "percent_on_the_guest": 34}}, "-2": {"nearest_atoms_Å": {"Se": [2.44, 2.44, 2.44, 2.45]}, "guest_off_its_site_Å": 0.04, "largest_move_of_a_host_atom_Å": 0.52, "the_cell's_moment_μB": 0, "highest_filled_orbital": {"eV": 0.94, "percent_on_the_guest": 27}, "lowest_empty_orbital": {"eV": 2.66, "percent_on_the_guest": 20}}, "-3": {"nearest_atoms_Å": {"Se": [2.44, 2.46, 2.47, 2.47, 2.62]}, "guest_off_its_site_Å": 0.62, "largest_move_of_a_host_atom_Å": 1.25, "the_cell's_moment_μB": 1, "moment_on_the_guest_μB": 0.39, "highest_filled_orbital": {"eV": 0.8, "percent_on_the_guest": 20}, "lowest_empty_orbital": {"eV": 2.1, "percent_on_the_guest": 33}}, "-4": {"nearest_atoms_Å": {"Se": [2.45, 2.47, 2.52, 2.53, 2.58, 2.58]}, "guest_off_its_site_Å": 0.8, "largest_move_of_a_host_atom_Å": 1.01, "the_cell's_moment_μB": 0, "highest_filled_orbital": {"eV": 0.65, "percent_on_the_guest": 6}, "lowest_empty_orbital": {"eV": 2.68, "percent_on_the_guest": 5}}}}, "DD-RSH-CAM": {"moments_and_shares": "Hirshfeld's and Voronoi's, in our DFT code", "nearest_atoms_of_the_replaced_atom_Å": {"Se": [2.36, 2.36, 2.36, 2.36]}, "by_charge": {"+1": {"nearest_atoms_Å": {"Se": [2.35, 2.35, 2.37, 2.37]}, "guest_off_its_site_Å": 0.23, "largest_move_of_a_host_atom_Å": 0.33, "the_cell's_moment_μB": 1, "moment_on_the_guest_μB": 0.19, "highest_filled_orbital": {"eV": -0.08, "percent_on_the_guest": 5}, "lowest_empty_orbital": {"eV": 0.96, "percent_on_the_guest": 18}}, "0": {"nearest_atoms_Å": {"Se": [2.37, 2.38, 2.4, 2.41]}, "guest_off_its_site_Å": 0.4, "largest_move_of_a_host_atom_Å": 0.39, "the_cell's_moment_μB": 0, "highest_filled_orbital": {"eV": 0.13, "percent_on_the_guest": 11}, "lowest_empty_orbital": {"eV": 1.53, "percent_on_the_guest": 29}}, "-1": {"nearest_atoms_Å": {"Se": [2.42, 2.42, 2.43, 2.43]}, "guest_off_its_site_Å": 0.28, "largest_move_of_a_host_atom_Å": 0.46, "the_cell's_moment_μB": 1, "moment_on_the_guest_μB": 0.41, "highest_filled_orbital": {"eV": 0.51, "percent_on_the_guest": 17}, "lowest_empty_orbital": {"eV": 2.13, "percent_on_the_guest": 34}}, "-2": {"nearest_atoms_Å": {"Se": [2.44, 2.45, 2.45, 2.45]}, "guest_off_its_site_Å": 0.03, "largest_move_of_a_host_atom_Å": 0.52, "the_cell's_moment_μB": 0, "highest_filled_orbital": {"eV": 0.9, "percent_on_the_guest": 23}, "lowest_empty_orbital": {"eV": 3.08, "percent_on_the_guest": 20}}, "-3": {"nearest_atoms_Å": {"Se": [2.43, 2.46, 2.47, 2.47, 2.63]}, "guest_off_its_site_Å": 0.62, "largest_move_of_a_host_atom_Å": 1.25, "the_cell's_moment_μB": 1, "moment_on_the_guest_μB": 0.42, "highest_filled_orbital": {"eV": 0.79, "percent_on_the_guest": 10}, "lowest_empty_orbital": {"eV": 2.51, "percent_on_the_guest": 33}}, "-4": {"nearest_atoms_Å": {"Se": [2.45, 2.47, 2.53, 2.55, 2.59, 2.59]}, "guest_off_its_site_Å": 0.81, "largest_move_of_a_host_atom_Å": 0.98, "the_cell's_moment_μB": 0, "highest_filled_orbital": {"eV": 0.74, "percent_on_the_guest": 6}, "lowest_empty_orbital": {"eV": 3.11, "percent_on_the_guest": 6}}}}}, "structure": {"host": {"relaxed_in": "r²SCAN+rVV10", "relaxed_by": "our DFT code", "cell": {"a": 5.793, "c": 9.642}, "sites": [["Ge", "4a", 0, 0, 0], ["Se", "8d", 0.2477, 0.25, 0.125]], "starting_structure": "a calculated one from the Materials Project"}, "defect_in_r²SCAN+rVV10": {"supercell_vectors_Å": [[-11.586, 0.0, 0.0], [0.0, -11.586, 0.0], [-5.793, -5.793, 9.642]], "the_16_nearest_atoms_from_the_guest_by_charge_Å": {"+1": [["Se", 1.43, 1.46, 1.23], ["Se", -1.43, -1.46, 1.23], ["Se", -1.68, 1.51, -0.82], ["Se", 1.69, -1.51, -0.8], ["Ge", 3.0, -0.07, -2.2], ["Ge", -3.0, 0.06, -2.22], ["Ge", 0.0, 2.86, 2.57], ["Ge", -0.03, -2.91, 2.54], ["Se", 1.46, 1.34, -3.36], ["Se", -1.48, -1.37, -3.37], ["Se", 1.42, -1.44, 3.73], ["Se", -1.41, 1.38, 3.78], ["Se", 1.41, 4.31, -1.05], ["Se", -4.34, -1.46, -0.97], ["Se", -1.44, -4.37, -1.03], ["Se", 4.39, 1.43, -0.99]], "0, not settled": [["Se", -1.32, -1.44, 1.38], ["Se", 1.41, 1.4, 1.35], ["Se", -1.69, 1.58, -0.69], ["Se", 1.78, -1.54, -0.59], ["Ge", -2.91, 0.09, -2.08], ["Ge", 3.01, -0.12, -2.04], ["Se", -1.43, -1.39, -3.24], ["Se", 1.54, 1.35, -3.23], ["Ge", 0.05, 2.84, 2.66], ["Ge", 0.05, -2.92, 2.65], ["Se", -1.38, 1.4, 3.89], ["Se", 1.51, -1.46, 3.84], ["Se", -4.28, -1.44, -0.87], ["Se", 1.48, 4.31, -0.92], ["Se", -1.37, -4.38, -0.92], ["Se", 4.44, 1.4, -0.88]], "-1": [["Se", -1.47, -1.49, 1.22], ["Se", 1.45, 1.55, 1.18], ["Se", 1.74, -1.56, -0.67], ["Se", -1.72, 1.58, -0.7], ["Ge", -2.93, 0.14, -2.09], ["Ge", 2.95, -0.13, -2.07], ["Ge", -0.11, -2.88, 2.54], ["Se", 1.51, 1.37, -3.25], ["Ge", 0.07, 2.89, 2.53], ["Se", -1.5, -1.37, -3.3], ["Se", 1.4, -1.46, 3.73], ["Se", -1.41, 1.47, 3.75], ["Se", -1.44, -4.34, -1.03], ["Se", -4.37, -1.4, -0.97], ["Se", 1.43, 4.37, -1.02], ["Se", 4.39, 1.42, -0.97]], "-2": [["Se", 1.51, 1.77, 0.78], ["Se", 1.71, -1.54, -0.85], ["Se", -1.6, -1.64, 0.91], ["Se", -1.72, 1.57, -0.82], ["Ge", -0.19, -2.86, 2.28], ["Ge", -2.87, 0.16, -2.27], ["Ge", 2.89, -0.13, -2.26], ["Ge", 0.11, 2.9, 2.26], ["Se", 1.36, -1.45, 3.47], ["Se", 1.47, 1.41, -3.44], ["Se", -1.41, 1.49, 3.49], ["Se", -1.48, -1.34, -3.52], ["Se", 1.38, -4.34, 1.23], ["Se", -1.42, -4.34, -1.31], ["Se", 4.39, 1.45, -1.23], ["Se", -4.35, 1.56, 1.23]], "-3": [["Se", 1.81, -1.66, -0.09], ["Se", -1.89, 1.58, -0.38], ["Se", -1.37, -1.24, 1.67], ["Se", 0.91, 1.05, -2.07], ["Se", 1.36, 1.54, 1.65], ["Ge", 2.82, -0.2, -1.59], ["Ge", -2.99, 0.19, -1.86], ["Se", -1.48, -1.27, -3.03], ["Ge", -0.11, -2.72, 2.93], ["Ge", 0.03, 2.93, 2.9], ["Se", -1.43, -4.21, -0.61], ["Se", 1.51, -1.31, 4.05], ["Se", 4.33, 1.45, -0.67], ["Se", -1.5, 1.56, 4.12], ["Se", -4.45, -1.34, -0.74], ["Se", 1.47, 4.49, -0.69]], "-4": [["Se", -1.65, -1.84, 0.1], ["Se", 1.63, 1.89, 0.0], ["Se", 1.22, -1.06, 1.98], ["Se", -1.24, 1.16, 1.93], ["Se", 1.37, -1.36, -1.74], ["Se", -1.29, 1.3, -1.86], ["Ge", -0.17, -2.88, 1.52], ["Ge", 0.18, 2.95, 1.44], ["Ge", 2.77, -0.1, -3.04], ["Ge", -2.79, 0.01, -3.05], ["Se", -4.36, 1.42, 0.41], ["Se", 1.42, -4.39, 0.51], ["Se", 4.39, -1.48, 0.47], ["Se", -1.38, 4.46, 0.43], ["Se", 1.45, 1.54, -4.23], ["Se", -1.43, -1.55, -4.31]]}}}, "notes": {"on all the methods": ["Charges from +2 to −4 were calculated, in a supercell of 48 atoms whose images lie 11.6 Å apart. There, at one mean-value k-point, away from Γ, VASP relaxed 95 defect structures with PBEsol, and then, with r²SCAN+rVV10, the best at each charge that the defect held. A relaxation stops, often at its first step in the second functional, once it is predicted to gain under 4 meV more in the first or 8 meV in the second (16 after its first step), and that gain is counted. One that runs out of steps may have up to 50 meV left. The size correction (after Kumagai and Oba) uses a static permittivity of 9.4 to 10.5 by axis. Of the structures in PBEsol, 60 began from random distortions, at charges of +2, +1, 0, −1, −2, −3 and −4, and six of these came to no usable end. Where PBEsol left other forms near the best there, the lowest few were relaxed in r²SCAN+rVV10 too. Last, five in PBEsol began from the best structure of a nearby charge. That stage, with its finds carried to nearby charges, lowered the first supercell's own state by 0.15 eV at −3.", "An electron that might trap itself beside it wasn't sought.", "Only the nearest neighbours are listed, so longer bonds may be left out.", "Every value leaves out spin–orbit coupling, which in r²SCAN+rVV10 narrows the host's gap by 0.06 eV (4%). It is strong in the 5d shell of Pt, so any level or spin that involves that shell is less sure.", "The host was relaxed with its symmetry kept. On a coarser k-mesh that both codes took, VASP's gap with the supercell's PAW files differs from our DFT code's in HSE06 by +0.000 eV (+0.0%), and in DD-RSH-CAM by −0.019 eV (−0.7%).", "DD-RSH-CAM's share of exact exchange comes from the electronic permittivity in r²SCAN, and wasn't made self-consistent. Fitted to the screening in the random-phase approximation on r²SCAN's bands, its inverse range is 1.19 Å⁻¹.", "The search can still miss a lower structure. In 91 settled defects of a random sample, twelve further random starting structures at each charge that they held lowered the least energy at some Fermi level by over 0.1 eV in 11, in r²SCAN's first supercell. The median of those falls was 0.4 eV (17% of the gap), and the largest 1.9 eV. Counting unstable charges too, 27 of 424 states fell by over 0.1 eV. This record's values include no such further random structures.", "At a charge of −3, the stage with random starts replaced the search's earlier state, for a gain of under 0.5 eV. That earlier state didn't go on to any larger supercell or hybrid, where it could be the lower. ", "To scale any error here, 0.1 eV is 4.2% of this crystal's gap in HSE06. The tests and other runs of ours that the methods' notes cite mostly used earlier builds of the programs."], "on r²SCAN+rVV10": ["Aligned by the mean electrostatic potential, HSE06's valence-band top lies 0.28 eV below r²SCAN+rVV10's, and its conduction-band bottom 0.29 eV above r²SCAN+rVV10's, whose gap is 1.80 eV with the supercell's settings. Unless it is said below, a deep level stays put while those edges move, so its depth changes by that edge's shift.", "With r²SCAN+rVV10, VASP also relaxed the states that are stable or nearly so in a larger supercell, of 96 atoms whose images lie 15.1 Å apart, and corrected them likewise. That changed their energies by 0.00 eV at +2, −0.03 eV at +1, −0.06 eV at 0, −0.06 eV at −1, −0.10 eV at −2, −0.03 eV at −3 and +0.01 eV at −4. The results include those changes, while the structures and the relaxation that follows a capture are the first cell's. Any other charge takes the change of the nearest one that was repeated. Counting from the valence-band top, the first cell alone gave (+1/0) at 0.40 eV; (0/−1) at 1.05 eV; (−1/−2) at 1.78 eV; (−2/−3) at 2.00 eV; (−3/−4) at 2.30 eV.", "At a charge of 0, it has 4 Se at 2.39 to 2.43 Å, where Ge had 4 Se at 2.37 Å, and lies 0.3 Å off the site. At a charge of −1, with one unpaired electron and 47% of the atoms' spin on one Pt, it has 4 Se at 2.43 Å, where Ge had 4 Se at 2.37 Å, and lies 0.3 Å off the site. At a charge of +1, with one unpaired electron and 64% of the atoms' spin on one Pt and two Se, it has 4 Se at 2.39 Å, where Ge had 4 Se at 2.37 Å. At a charge of −2, it has 4 Se at 2.46 Å, where Ge had 4 Se at 2.37 Å. At a charge of −3, with one unpaired electron and 77% of the atoms' spin on one Pt and one Se, it has 5 Se at 2.46 to 2.63 Å, where Ge had 4 Se at 2.37 Å, and lies 0.6 Å off the site, and one Se atom has moved 1.2 Å towards the defect's site.", "At a charge of 0 the defect can capture an electron from the conduction-band bottom, which frees 1.32 eV. The atoms then move, by 3.8 amu^½ Å in mass-weighted distance, and give 0.20 eV to phonons, so the emission peaks at 1.12 eV. Of that relaxation, 0.07 eV is the correction for the cell's size, mostly for the ions' polarisation beyond it. The motion and its forces are only those within the cell. By the forces that set off that motion, the phonons' mean energy is 23 meV, and so the Huang–Rhys factor is 8.7. That makes the band 0.16 eV wide at half its height in the cold, and 0.25 eV at 300 K. The two states' parabolas cross 1.6 eV up, which is the classical barrier to capture without light. Any error in HSE06's gap passes into these energies. Stiff modes rule the phonons' mean energy, so the Huang–Rhys factor is a lower bound. This isn't the light of a transition within Pt's own d or f shells, which wasn't calculated. In our tests of an earlier version of this method in GaN, emission peaks were 0.15 to 0.9 eV too low, or 4 to 26% of its gap.", "Where Pt has a partly filled d or f shell, its levels are less sure, since r²SCAN misplaces such a shell. The spin isn't settled, since in the first supercell, with two unpaired electrons the charge of 0 lies only about 0.02 eV higher than with none. That near the conduction-band bottom, and at so high a charge, (−3/−4) may not lie in the gap at all, given the error of the correction for the cell's size. The search stops at a charge of −4, though the defect may have room for more electrons. So a level may be missing, and the formation energy too high where the Fermi level is high. No sure result came of the search for a distortion that traps a hole at a charge of 0, so a lower state at a charge of +1 may have been missed.", "The size correction reaches 1.9 eV in the first supercell, so the energy at a charge of −4 is less sure. The level (−3/−4) lies inside r²SCAN's own conduction band, and would leave the gap if it moved with that edge to HSE06's. Its structure at a charge of −4 isn't described here, and may differ by bonds that are broken or made.", "The chemical potentials rest on energies at 0 K in r²SCAN+rVV10, by our DFT code, of the elements, the host and any competing phases, each relaxed within its symmetry and searched for lower magnetic states in small cells. Those phases were picked from lists of known and predicted crystals by earlier calculations and learned potentials' estimates, so one may have been missed. Unmeasured cells that seem to be only the host with a little of the guest weren't counted.", "The formation energy depends only on the difference between the two chemical potentials, and other pairs may give the same."], "on HSE06": ["Our DFT code then relaxed the perfect cell and twelve of the defect's structures in HSE06, on the same lattice but without dispersion forces. The perfect cell's atoms moved by up to 0.02 Å, which gained 0.05 eV, and the defect's structures were given the same moves beforehand. The valence-band top and the gap of 2.44 eV are HSE06's by our DFT code for the crystal's own cell, whose atoms were relaxed likewise, but on a k-mesh and with its symmetry kept. That widened the gap by 0.07 eV.", "At each structure's end our DFT code searched for a lower electronic state, with the net spin free. The atoms were held in that search, so it can miss a state that is lower only once they have moved. At a charge of +2 the state that counts is that search's, with opposed moments and no net spin, and lies 0.03 eV below the state with no net spin from which the search began, which is part of its gain on relaxing.", "At a charge of +2 the defect was also relaxed from the structure and spin that it has in DD-RSH-CAM, which gave no clearly lower state that it holds tightly.", "With r²SCAN+rVV10, VASP also relaxed the states that are stable or nearly so in a larger supercell, of 96 atoms whose images lie 15.1 Å apart, and corrected them likewise. That changed their energies by 0.00 eV at +2, −0.03 eV at +1, −0.06 eV at 0, −0.06 eV at −1, −0.10 eV at −2, −0.03 eV at −3 and +0.01 eV at −4. HSE06 wasn't run in that cell, and its energies at those charges are given the same changes. Any other charge takes the change of the nearest one that was repeated.", "As the Fermi level rises through the gap, the defect's charge goes from +1 to 0, then −1, then −2, then −3, then −4. (+1/0) lies 0.17 eV above the valence-band top and 2.27 eV below the conduction-band bottom. (0/−1) lies 0.99 eV above the valence-band top and 1.45 eV below the conduction-band bottom. (−1/−2) lies 1.72 eV above the valence-band top and 0.72 eV below the conduction-band bottom. (−2/−3) lies 2.21 eV above the valence-band top and 0.24 eV below the conduction-band bottom. (−3/−4) lies 2.40 eV above the valence-band top and 0.05 eV below the conduction-band bottom.", "Counting from the valence-band top, the study from r²SCAN+rVV10's energies, in HSE06's gap of 2.38 eV on r²SCAN's structure, has (+1/0) at 0.37 eV; (0/−1) at 1.05 eV; (−1/−2) at 1.74 eV; (−2/−3) at 2.07 eV; (−3/−4) at 2.34 eV.", "At a charge of 0, it has 4 Se at 2.37 to 2.40 Å, where Ge had 4 Se at 2.36 Å, and lies 0.4 Å off the site. At a charge of +1, with one unpaired electron and 66% of the atoms' spin on two Se and one Pt, it has 4 Se at 2.37 Å, where Ge had 4 Se at 2.36 Å. At a charge of −1, with one unpaired electron and 77% of the atoms' spin on one Pt and two Se, it has 4 Se at 2.42 Å, where Ge had 4 Se at 2.36 Å, and lies 0.3 Å off the site. At a charge of −2, it has 4 Se at 2.44 Å, where Ge had 4 Se at 2.36 Å. At a charge of −3, with one unpaired electron and 70% of the atoms' spin on one Pt and one Se, it has 5 Se at 2.44 to 2.62 Å, where Ge had 4 Se at 2.36 Å, and lies 0.6 Å off the site, and one Se atom has moved 1.2 Å towards the defect's site.", "The defect's own relaxation in HSE06 gained 0.06 eV at +2, 0.02 eV at +1, 0.02 eV at 0, 0.01 eV at −1, 0.02 eV at −2, 0.02 eV at −3 and 0.03 eV at −4.", "At a charge of 0 the defect can capture an electron from the conduction-band bottom, which frees 1.45 eV. The atoms then move, by 4.4 amu^½ Å in mass-weighted distance, and give 0.26 eV to phonons, so the emission peaks at 1.19 eV. Of that relaxation, 0.07 eV is the correction for the cell's size, mostly for the ions' polarisation beyond it. The motion and its forces are only those within the cell. By the forces that set off that motion, the phonons' mean energy is 23 meV, and so the Huang–Rhys factor is 11. That makes the band 0.18 eV wide at half its height in the cold, and 0.28 eV at 300 K. The two states' parabolas cross 1.4 eV up, which is the classical barrier to capture without light. Any error in HSE06's gap passes into these energies. Stiff modes rule the phonons' mean energy, so the Huang–Rhys factor is a lower bound. This isn't the light of a transition within Pt's own d or f shells, which wasn't calculated. This hybrid's light, as it's calculated here, wasn't checked against measurement.", "Where Pt has a partly filled d or f shell, its levels are less sure, since its starting structures and spins come from semilocal functionals, and a hybrid too can misplace such a shell. That near the conduction-band bottom, and at so high a charge, (−2/−3) and (−3/−4) may not lie in the gap at all, given the error of the correction for the cell's size. The search stops at a charge of −4, though the defect may have room for more electrons. So a level may be missing where the Fermi level is high. No sure result came of the search for a distortion that traps a hole at a charge of 0, so a lower state at a charge of +1 may have been missed.", "The charge −3 is stable by only 0.09 eV, which is within this method's error, so it may not be stable at all. HSE06 often makes so wide a gap too narrow, by a few tenths of an eV or, in the widest, by over 2 eV, so levels may lie further from one edge or both than is given, and one just inside the true gap may be missed.", "The search can miss holes that are trapped on separate anions, and the hybrid was given a further start for them only where its notes say so, on one choice of atoms. So a state with several holes may lie lower than any here, by some tenths of an eV or more, which would move or add levels on the valence band's side."], "on DD-RSH-CAM": ["Our DFT code then relaxed the perfect cell and twelve of the defect's structures in DD-RSH-CAM, on the same lattice but without dispersion forces. The perfect cell's atoms moved by up to 0.02 Å, which gained 0.07 eV, and the defect's structures were given the same moves beforehand. The valence-band top and the gap of 2.85 eV are DD-RSH-CAM's by our DFT code for the crystal's own cell, whose atoms were relaxed likewise, but on a k-mesh and with its symmetry kept. That widened the gap by 0.09 eV. DD-RSH-CAM's share of exact exchange falls from 100% at short range to 14% at long range, which is the inverse of the crystal's electronic permittivity, and is half way between at 0.4 Å.", "At each structure's end our DFT code searched for a lower electronic state, with the net spin free. The atoms were held in that search, so it can miss a state that is lower only once they have moved. At a charge of +2 the state that counts is that search's, with opposed moments and no net spin, and lies 0.11 eV below the state with no net spin from which the search began, which is part of its gain on relaxing.", "At a charge of +2 the defect was also relaxed from the structure and spin that it has in HSE06, which gave no clearly lower state that it holds tightly.", "With r²SCAN+rVV10, VASP also relaxed the states that are stable or nearly so in a larger supercell, of 96 atoms whose images lie 15.1 Å apart, and corrected them likewise. That changed their energies by 0.00 eV at +2, −0.03 eV at +1, −0.06 eV at 0, −0.06 eV at −1, −0.10 eV at −2, −0.03 eV at −3 and +0.01 eV at −4. DD-RSH-CAM wasn't run in that cell, and its energies at those charges are given the same changes. Any other charge takes the change of the nearest one that was repeated.", "As the Fermi level rises through the gap, the defect's charge goes from +1 to 0, then −1, then −2, then −3, then −4. (+1/0) lies 0.31 eV above the valence-band top and 2.54 eV below the conduction-band bottom. (0/−1) lies 1.13 eV above the valence-band top and 1.72 eV below the conduction-band bottom. (−1/−2) lies 1.92 eV above the valence-band top and 0.93 eV below the conduction-band bottom. (−2/−3) lies 2.51 eV above the valence-band top and 0.34 eV below the conduction-band bottom. (−3/−4) lies 2.78 eV above the valence-band top and 0.08 eV below the conduction-band bottom.", "Counting from the valence-band top, the study from r²SCAN+rVV10's energies, in HSE06's gap of 2.4 eV, has (+1/0) at 0.37 eV; (0/−1) at 1.05 eV; (−1/−2) at 1.74 eV; (−2/−3) at 2.07 eV; (−3/−4) at 2.34 eV. That puts (+1/0) 2.01 eV, (0/−1) 1.32 eV, (−1/−2) 0.64 eV, (−2/−3) 0.30 eV and (−3/−4) 0.04 eV below HSE06's conduction-band bottom.", "At a charge of 0, it has 4 Se at 2.37 to 2.41 Å, where Ge had 4 Se at 2.36 Å, and lies 0.4 Å off the site. At a charge of +1, with one unpaired electron and 67% of the atoms' spin on two Se and one Pt, it has 4 Se at 2.36 Å, where Ge had 4 Se at 2.36 Å. At a charge of −1, with one unpaired electron and 79% of the atoms' spin on one Pt and two Se, it has 4 Se at 2.42 Å, where Ge had 4 Se at 2.36 Å, and lies 0.3 Å off the site. At a charge of −2, it has 4 Se at 2.45 Å, where Ge had 4 Se at 2.36 Å. At a charge of −3, with one unpaired electron and 73% of the atoms' spin on one Pt and one Se, it has 5 Se at 2.43 to 2.63 Å, where Ge had 4 Se at 2.36 Å, and lies 0.6 Å off the site, and one Se atom has moved 1.2 Å towards the defect's site.", "The defect's own relaxation in DD-RSH-CAM gained 0.14 eV at +2, 0.03 eV at +1, 0.03 eV at 0, 0.01 eV at −1, 0.02 eV at −2, 0.02 eV at −3 and 0.03 eV at −4.", "At a charge of 0 the defect can capture an electron from the conduction-band bottom, which frees 1.72 eV. The atoms then move, by 4.6 amu^½ Å in mass-weighted distance, and give 0.28 eV to phonons, so the emission peaks at 1.44 eV. Of that relaxation, 0.08 eV is the correction for the cell's size, mostly for the ions' polarisation beyond it. The motion and its forces are only those within the cell. By the forces that set off that motion, the phonons' mean energy is 24 meV, and so the Huang–Rhys factor is 12. That makes the band 0.19 eV wide at half its height in the cold, and 0.29 eV at 300 K. The two states' parabolas cross 1.8 eV up, which is the classical barrier to capture without light. Any error in DD-RSH-CAM's gap passes into these energies. Stiff modes rule the phonons' mean energy, so the Huang–Rhys factor is a lower bound. This isn't the light of a transition within Pt's own d or f shells, which wasn't calculated. This hybrid's light, as it's calculated here, wasn't checked against measurement.", "Where Pt has a partly filled d or f shell, its levels are less sure, since its starting structures and spins come from semilocal functionals, and a hybrid too can misplace such a shell. That near the conduction-band bottom, and at so high a charge, (−3/−4) may not lie in the gap at all, given the error of the correction for the cell's size. The search stops at a charge of −4, though the defect may have room for more electrons. So a level may be missing where the Fermi level is high. No sure result came of the search for a distortion that traps a hole at a charge of 0, so a lower state at a charge of +1 may have been missed.", "The search can miss holes that are trapped on separate anions, and the hybrid was given a further start for them only where its notes say so, on one choice of atoms. So a state with several holes may lie lower than any here, by some tenths of an eV or more, which would move or add levels on the valence band's side."]}, "run_times": ["HSE06 single point, with a search for lower states, in our DFT code, 2 runs (48 atoms): 215 to 704 s each on 8 vCPUs (AMD EPYC, Intel Xeon).", "HSE06 relaxation, with a search for lower states, in our DFT code, 13 runs (48 atoms): 350 to 4,558 s each on 8 vCPUs (AMD EPYC, Intel Xeon).", "HSE06 band edges of the host in our DFT code, 2 runs (6 atoms): 14 to 20 s each on 16 vCPUs (AMD EPYC).", "HSE06 relaxation of the host's own cell in our DFT code (6 atoms): 11 s on 8 vCPUs (AMD EPYC).", "DD-RSH-CAM single point, with a search for lower states, in our DFT code, 2 runs (48 atoms): 374 to 403 s each on 8 vCPUs (AMD EPYC).", "DD-RSH-CAM relaxation, with a search for lower states, in our DFT code, 14 runs (48 atoms): 378 to 4,457 s each on 8 vCPUs (AMD EPYC, Intel Xeon).", "DD-RSH-CAM band edges of the host in our DFT code, 2 runs (6 atoms): 26 to 28 s each on 16 vCPUs (AMD EPYC).", "DD-RSH-CAM relaxation of the host's own cell in our DFT code (6 atoms): 17 s on 8 vCPUs (AMD EPYC).", "HSE06 single point of a reference in our DFT code, 2 runs (1 to 2 atoms): 9 to 20 s each on 8 vCPUs (AMD EPYC).", "r²SCAN+rVV10 single point, with a search for lower states, in our DFT code, 7 runs (48 atoms): 96 to 381 s each on 8 vCPUs (AMD EPYC, Intel Xeon).", "r²SCAN+rVV10 single point of a reference in our DFT code, 2 runs (1 to 2 atoms): 3 to 4 s each on 8 vCPUs (AMD EPYC).", "G₀W₀ of the host in our DFT code (6 atoms): 13 s on 16 vCPUs (AMD EPYC).", "G₀W₀ of a doped supercell in our DFT code, 3 runs (48 atoms): 88 to 230 s each on 16 vCPUs (AMD EPYC, Intel Xeon)."]}